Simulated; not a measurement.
{"formula": "Cd2OSe", "space_group": "I-42d", "property": "point defect", "of": {"defect": "interstitial H"}, "method": {"name": "DD-RSH-CAM supercell at one k-point, with the atoms held where r²SCAN left them after a search in PBEsol, and corrected for its size", "program": "VASP 6.6.1, with our DFT code for the band gap and the permittivities, and pydefect 0.10.1 for the correction", "known_error": "Hydrogen's levels were 0.13 eV from measured ones on average in eight semiconductors."}, "notes": ["Only its likeliest places were calculated, so a lower one may have been missed. Only the nearest neighbours are listed, so longer bonds may be left out.", "The remaining notes are on the crystal's structure and ground state.", "The gap of an oxide of Zn, Cd, In or tetravalent Sn in r²SCAN is often half the real one."], "caution": "Some of these results are doubtful; see the notes after them.", "values": {"host_band_gap_eV": 1.14, "stable_charges": [1, 0], "transition_levels": [{"charges": "+1/0", "above_valence_band_eV": 1.14, "below_conduction_band_eV": 0.0, "kind": "shallow donor"}]}, "structure": {"cell": {"a": 5.609, "c": 10.962}, "sites": [["Cd", "8d", 0.1815, 0.25, 0.125], ["O", "4a", 0, 0, 0], ["Se", "4b", 0, 0, 0.5]], "relaxed_in": "r²SCAN", "starting_structure": "a calculated one from the Alexandria database"}, "ground_state": {"method": "r²SCAN", "program": "our DFT code", "energy_above_hull_meV_per_atom": 84, "magnetic_order": "none"}, "notes_on_the_results": {"notes": ["Those differ slightly, which adds to the error of any difference between the runs, and can by itself fail a check.", "Charges from +1 to −1 were calculated, in a supercell of 48 atoms whose images lie 10.4 Å apart. There, at one mean-value k-point, away from Γ, VASP relaxed ten defect structures with PBEsol, and then, with r²SCAN, the best at each charge that the defect held. A relaxation stops, often at its first step in the second functional, once it is predicted to gain under 4 meV more in the first or 8 meV in the second, and that gain is counted. One that runs out of steps may have up to 50 meV left. The size correction (after Kumagai and Oba) uses a static permittivity of 12.2 to 12.7 by axis, from our DFT code's perturbation theory with r²SCAN. That functional gives this crystal a direct gap of only 0.29 eV, so the permittivity is a rough one, from a coarse k-mesh that avoids the points of high symmetry.", "VASP then ran DD-RSH-CAM on two of the defect's structures and on the perfect cell, with the atoms held. Those are the states that were stable in r²SCAN or might become so, and the hybrid hasn't tested any other charge. The valence-band top is the perfect cell's highest level, moved by r²SCAN's step from its k-point to the true top, and the gap of 1.1 eV is DD-RSH-CAM's by our DFT code. DD-RSH-CAM's share of exact exchange falls from 100% at short range to 13% at long range, which is the inverse of the crystal's electronic permittivity, and is half way between at 0.4 Å.", "As the Fermi level rises through the gap, the defect's charge goes from +1 to 0. (+1/0) is shallow: no deeper state of its electron was found, and a hydrogen-like model with a calculated band mass of 0.092 free-electron masses binds it by under 0.01 eV. No negative state was found to be stable in the gap.", "Counting from the valence-band top, the study from r²SCAN's energies, in HSE06's gap of 0.8 eV, has (+1/0) shallow, under 0.01 eV from the conduction-band bottom by a hydrogen-like model.", "At a charge of +1, it has 1 O at 0.97 Å, and one Cd atom has moved 0.9 Å away from it.", "In DD-RSH-CAM some of the charge is in a band at a charge of 0, so that state is left out.", "These further numbers aren't settled. A state at a charge of 0 isn't counted, since some of the charge is in a band. If it is counted, then by DD-RSH-CAM's own states, at +1 and 0, (+1/0) lies 0.92 eV inside the conduction band. The energy of so spread an electron depends on the cell. At its one k-point, the perfect crystal's lowest empty level lies 1.32 eV above the conduction-band bottom, and the electron gains up to 0.24 eV by exchange with itself.", "A shallow level's depth isn't the hybrid's own, since the model takes its mass and permittivity from the study in r²SCAN. In our tests on nine oxides of Zn, Cd or main-group metals, DD-RSH-CAM's gap was always wider than the measured one, by 0.7 eV on average. So this gap may be too wide, and levels may lie nearer one edge or both than is given."]}, "run_times": {"this_property": ["Our DFT code, r²SCAN DFPT permittivity and Born charges with their ground state (8 atoms, 245 k-points, further k-points of its own for the field's response): 34 s on 16 vCPUs (AMD EPYC).", "Our DFT code, RPA@r²SCAN dielectric matrix at one q-point with its ground state (8 atoms, 4 k-points, 719 empty bands, 150 eV screening cutoff): 11 s on 16 vCPUs (AMD EPYC).", "Our DFT code, DD-RSH-CAM single point (8 atoms, 5×5×5 k-mesh): 74 s on 16 vCPUs (AMD EPYC).", "Our DFT code, r²SCAN single point (8 atoms, 75 k-points): 8 s on 4 vCPUs (Intel Xeon Platinum 8375C).", "Our DFT code, HSE06 single point (8 atoms, 5×5×5 k-mesh): 34 s on 16 vCPUs (AMD EPYC).", "Our DFT code, HSE06 single point with band energies (8 atoms, 5×5×5 k-mesh, bands at 3 k-points): 47 s on 16 vCPUs (AMD EPYC).", "Our DFT code, r²SCAN single point with band energies (8 atoms, 5×5×5 k-mesh, bands at 4 k-points): 7 s on 4 vCPUs (AMD EPYC).", "Our DFT code, r²SCAN DFPT permittivity and Born charges with their ground state (8 atoms, 75 k-points): 7.1 min on 4 vCPUs (Intel Xeon 6975P-C).", "Our DFT code, r²SCAN DFPT Γ-point phonons with their ground state (8 atoms, 75 k-points): 57 min on 4 vCPUs (Intel Xeon Platinum 8375C).", "pydefect, finite-size charge corrections, 11 runs: 2 to 3 s each on 4 vCPUs, summing to 24 s.", "Its runs, timed or not, include those on the perfect crystal, and the semilocal search for the defect's structures."]}}